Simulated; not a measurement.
{"formula": "ScMgIrPt", "space_group": "F-43m", "property": "relaxed structure and formation energy", "method": {"name": "r²SCAN", "program": "our DFT code", "known_error": "On alloys and other crystals with few anions or none in our tests, it missed measured formation enthalpies by 0.05 eV per atom and volumes by 1.5% on average. Its competing phases and elements may have used any of our builds. Put on one zero, their energies agreed within 0.13 meV per atom in nine of ten, but about one magnetic run in fifty ended in another state."}, "notes": ["A learned potential took the relaxation's first steps, and DFT finished it. No distortion of lower symmetry was looked for, except any that an order of spins or orbitals brings, so the crystal may be unstable against one.", "The values with spin–orbit coupling rest on a further run, with no atom moved. All the others leave it out. In our tests on six compounds, our DFT code and VASP differed by 0.01 eV per atom on average in the coupling's effect on the formation energy.", "The hull is built from a list of measured and predicted phases of these elements, in the same method. Most of those were relaxed by a learned potential and then loosely by DFT, which in a few left the potential's cell as it was.", "In our tests the cohesive energies of 22 transition metals missed by 0.4 eV per atom on average, and a compound carries its elements' errors in proportion.", "The states at the Fermi level are averaged over about 0.1 eV.", "The formation energy is relative to hcp Sc (ferromagnetic in r²SCAN, unlike the real metal; the moments lower that metal by about 40 meV per Sc atom), hcp Mg, fcc Ir and fcc Pt.", "Our list of phases has no other structure of this formula, so none was compared."], "values": {"formation_energy_eV_per_atom": -0.958, "energy_above_hull_meV_per_atom": 59, "cohesive_energy_eV_per_atom": 5.59, "band_gap_eV": 0.0, "states_at_fermi_level_per_eV_per_atom": 0.26, "unenhanced_sommerfeld_coefficient_mJ_per_K2_per_mol_of_atoms": 0.61, "density_g_per_cm3": 11.83, "volume_Å3_per_atom": 16.02, "magnetic_order": "none", "formation_energy_with_spin_orbit_eV_per_atom": -0.934, "band_gap_with_spin_orbit_eV": 0.0, "states_at_fermi_level_with_spin_orbit_per_eV_per_atom": 0.19, "dimensions_of_bonding": 3, "is_polar": false, "nearest_neighbours_Å": {"Mg–Ir": 2.75, "Sc–Ir": 2.75, "Sc–Pt": 2.75}, "neighbours": {"Sc": "4 Ir at 2.75 Å, 4 Pt at 2.75 Å and 6 Mg at 3.18 Å", "Mg": "4 Ir at 2.75 Å, 4 Pt at 2.75 Å and 6 Sc at 3.18 Å", "Ir": "4 Mg at 2.75 Å, 4 Sc at 2.75 Å and 6 Pt at 3.18 Å", "Pt": "4 Sc at 2.75 Å, 4 Mg at 2.75 Å and 6 Ir at 3.18 Å"}, "lowest_mixture_of_other_formulas": [{"formula": "ScIr", "space_group": "Pm-3m", "share_of_atoms": 0.5, "formation_energy_eV_per_atom": -1.122, "structure_is_from": "the Materials Project"}, {"formula": "MgPt", "space_group": "P4/mmm", "share_of_atoms": 0.5, "formation_energy_eV_per_atom": -0.912, "structure_is_by_analogy": true}], "energy_above_that_mixture_meV_per_atom": 59}, "structure": {"cell": {"a": 6.353}, "sites": [["Sc", "4a", 0, 0, 0], ["Mg", "4b", 0.5, 0.5, 0.5], ["Ir", "4c", 0.25, 0.25, 0.25], ["Pt", "4d", 0.75, 0.75, 0.75]], "relaxed_in": "r²SCAN", "before_relaxation": {"source": "a calculated one from the Alexandria database", "space_group": "F-43m", "cell": {"a": 6.402}, "sites": [["Sc", "4a", 0, 0, 0], ["Mg", "4b", 0.5, 0.5, 0.5], ["Ir", "4c", 0.25, 0.25, 0.25], ["Pt", "4d", 0.75, 0.75, 0.75]]}}, "notes_on_the_results": {"notes": ["No lower state came from starting with parallel spins.", "It has no gap, as the valence and conduction bands overlap, by at least 0.59 eV.", "With spin–orbit coupling it has no gap, as the valence and conduction bands overlap by at least 0.20 eV. Without it there is none, as they overlap by at least 0.59 eV. The two overlaps come from different k-points, so a change in them needn't all be the coupling's."]}, "run_times": {"relaxation_and_ground_state": ["The learned potential PET-MAD, first guess at the structure, which DFT may not use (4 atoms): 12 s on 4 vCPUs (AMD EPYC).", "Our DFT code, r²SCAN single point, 4 runs (4 atoms): from 5 s (8×8×8 k-mesh, light settings) to 7 s (8×8×8 k-mesh, spin-polarised, light settings) on 4 vCPUs (Intel Xeon), summing to 23 s.", "Our DFT code, r²SCAN relaxation, 2 runs (4 atoms, 4 steps): 9 s (9×9×9 k-mesh) and 20 s (15×15×15 k-mesh) on 4 vCPUs (Intel Xeon).", "Our DFT code, r²SCAN single point with band energies, 4 runs (4 atoms, 9×9×9 k-mesh): from 8 s (bands at 21 k-points) to 13 s (bands at 377 k-points) on 4 vCPUs (Intel Xeon), summing to 41 s.", "Our DFT code, r²SCAN single point with density of states (4 atoms, 13×13×13 k-mesh): 16 s on 4 vCPUs (Intel Xeon).", "Our DFT code, r²SCAN+SOC single point with density of states (4 atoms, 13×13×13 k-mesh): 10 s on 16 vCPUs (Intel Xeon).", "Our DFT code, r²SCAN+SOC single point with band energies (4 atoms, 13×13×13 k-mesh, bands at 10 k-points): 32 s on 4 vCPUs (Intel Xeon).", "Together these used 13 vCPU-minutes."]}}